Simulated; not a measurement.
{"formula": "SnGeS3", "space_group": "P2_1/c", "property": "an insulator's optical gap, which is its quasiparticle gap less the exciton's binding", "method": {"name": "G₀W₀ with the Wannier–Mott model, starting from the crystal as relaxed in r²SCAN+rVV10", "program": "dft", "as_run": ["Optical gap by G₀W₀, with the Wannier–Mott model in place of the Bethe–Salpeter equation, in the DFT code, from r²SCAN's states on its structure from r²SCAN+rVV10. Spin–orbit coupling, phonons and the ions' screening are left out."], "by_quantity": ["optical gap: G₀W₀ and the Wannier–Mott model, for the lowest exciton, which may be dark or indirect; estimated for the indirect exciton, with the direct one at 2.59 eV, and with the binding by the Wannier–Mott model"], "in_general": "The lowest singlet exciton's binding energy is taken off G₀W₀'s gap from r²SCAN, which copper can make 1 eV too low. Spin–orbit coupling, phonons and the ions' screening are left out. The result missed 45 measured optical gaps above 3 eV by 0.4 eV on average, against HSE06's 0.8. It was 0.3 eV too high in d⁰ and f⁰ oxides under 5 eV, probably partly because our basis is incomplete, and averaged 0.3 too low above 5 eV. The DFT code calculates the quasiparticle levels and solves the equation. Our own scripts extrapolate both in k-points and basis, subtract the binding from the gap, and use the Wannier–Mott formula for an exciton that is too wide.", "caveats": ["No parameter was fitted to measurement, but r²SCAN is G₀W₀'s usual start here because it came nearest to measured gaps in tests, which may have included this crystal."]}, "notes": ["Optical gap by G₀W₀, with the Wannier–Mott model in place of the Bethe–Salpeter equation, in the DFT code, from r²SCAN's states on its structure from r²SCAN+rVV10. Spin–orbit coupling, phonons and the ions' screening are left out."], "caution": "Some of these results are doubtful; see the notes after them.", "structure": {"cell": {"a": 7.312, "b": 10.14, "c": 6.849, "beta": 105.2}, "sites": [["Sn", "4e", 0.1234, 0.0802, 0.2743], ["Ge", "4e", 0.3177, 0.7093, 0.4966], ["S", "4e", 0.0529, 0.6769, 0.9196], ["S", "4e", 0.2225, 0.5054, 0.415], ["S", "4e", 0.4907, 0.2159, 0.6873]], "relaxed_in": "r²SCAN+rVV10", "starting_structure": "a measured one from the Crystallography Open Database"}, "values": {"optical_gap_by_G₀W₀_and_the_Wannier–Mott_model_in_eV": "2.43 (estimated for the indirect exciton, with the direct one at 2.59 eV, and with the binding by the Wannier–Mott model)", "energy_of_the_lowest_direct_exciton_by_G₀W₀_and_the_Wannier–Mott_model_in_eV": 2.59, "excess_of_the_least_direct_gap_over_the_band_gap_by_G₀W₀_before_the_exciton_in_eV": 0.15, "binding_energy_of_the_exciton_that_the_optical_gap_counts_in_eV": "0.11 (by the Wannier–Mott model)", "band_gap_by_G₀W₀_before_the_exciton_in_eV": 2.54, "is_found_to_have_a_dark_or_weak_lowest_exciton_with_no_bright_line_within_0.4_eV_(counted_as_no_if_its_brightness_isn't_calculated)": false}, "notes_on_the_results": {"notes": ["Band gap by G₀W₀: 2.54 eV, indirect, from the zone-boundary point k = (0.5, 0, 0) to Γ. The least direct gap is 2.70 eV, at a point near k = (0.31, 0, 0.03). Here k is in the reciprocal axes of the conventional cell.", "The exciton is too wide for the equation's k-meshes, so its binding there isn't settled. The Wannier–Mott model stands in, with r²SCAN's masses and an electronic permittivity of 7.19 by perturbation theory. It gives a binding energy of 0.11 eV. The exciton's brightness isn't calculated.", "Optical gap: 2.43 eV, with a numerical error of about 0.08 eV. That is an estimate of the indirect exciton's energy. Only the direct exciton is calculated, which lies at 2.59 eV, and the indirect one is taken to be bound as strongly. Light makes an indirect exciton only with a phonon, so absorption begins weakly.", "Spin–orbit coupling changes r²SCAN's gap by under 0.02 eV, which isn't included."], "on_the_method": {"caveats": ["The exciton is too wide for the equation's k-meshes, so its binding there isn't settled. The Wannier–Mott model stands in, with r²SCAN's masses and an electronic permittivity of 7.19 by perturbation theory. It gives a binding energy of 0.11 eV.", "Optical gap: 2.43 eV, with a numerical error of about 0.08 eV. That is an estimate of the indirect exciton's energy."], "uncertainty_of_the_calculation": {"optical gap": "0.08 eV"}}}, "run_times": {"this_calculation": ["G₀W₀@r²SCAN quasiparticle energies with their ground state, 3 runs (20 atoms): from 22 s (2×2×2 k-mesh, 1,205 bands, 100 eV screening cutoff) to 46 s (2 k-points, 2,467 bands, 165 eV screening cutoff) on 16 vCPUs (AMD EPYC), summing to 1.7 min.", "G₀W₀@r²SCAN quasiparticle energies with their ground state, 2 runs (20 atoms, 2 k-points): 37 s (1,205 bands, 100 eV screening cutoff) and 1.7 min (1,305 bands, 105 eV screening cutoff) on 4 vCPUs (Intel Xeon).", "G₀W₀@r²SCAN quasiparticle energies with their ground state (20 atoms, 2 k-points, 4,773 bands, 260 eV screening cutoff): 57 s on 60 vCPUs (AMD EPYC).", "r²SCAN+rVV10 single point with band energies (20 atoms, 20 k-points, bands at 5 k-points): 8 s on 4 vCPUs (AMD EPYC).", "r²SCAN single point (20 atoms, 20 k-points): 8 s on 4 vCPUs (AMD EPYC).", "r²SCAN single point (20 atoms, 90 k-points): 15 s on 16 vCPUs (AMD EPYC).", "r²SCAN single point with band energies, 5 runs (20 atoms): from 6 s (90 k-points, bands at 1 k-point) to 20 s (90 k-points, bands at 53 k-points) on 16 vCPUs (AMD EPYC), summing to 59 s.", "r²SCAN single point with band energies (20 atoms, 20 k-points, bands at 10 k-points): 10 s on 4 vCPUs (AMD EPYC).", "r²SCAN DFPT permittivity and Born charges with their ground state (20 atoms, 48 k-points, 840-point k-mesh for the field's response in a reduced basis): 11 min on 16 vCPUs (AMD EPYC).", "BSE@r²SCAN singlet and triplet excitons with their ground state and RPA screening, 4 runs (20 atoms, 8 valence and 7 conduction bands, 394 empty bands in the screening, 50 eV screening cutoff): from 70 s (12 k-points) to 6.2 min (40 k-points) on 16 vCPUs, summing to 13 min.", "r²SCAN+SOC single point with band energies (20 atoms, 20 k-points, with a search for the band edges over many further k-points): 20 s on 16 vCPUs (AMD EPYC).", "Together these used 8.5 vCPU-hours."]}}